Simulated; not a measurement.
{"formula": "Rb2SnTe5", "space_group": "I4/mcm", "property": "surface energy and band edges", "of": {"face": "(1 0 1)", "termination": "half a plane of RbTe, with Te at 0.30 Å beneath it as cut"}, "method": {"name": "r²SCAN+rVV10 on a slab, with HSE06 for the band edges that are marked so", "program": "dft", "known_error": "In our tests on ten faces, ionisation energies were on average 0.4 eV off in HSE06 and 0.8 in r²SCAN, and up to 1.1 and 1.7 too low (MgO), and seven faces' affinities 0.3 and 0.4 eV off on average, and up to 0.9 and 1.2; the surface energy is untested."}, "notes": ["The cut leaves half of one plane on each side, and a face that ends in a whole plane can have very different values.", "The cut breaks 13.0 Rb–Te (3.65 to 4.34 Å), 2.6 Sn–Te (2.79 Å) and 2.6 Te–Te (3.04 Å) bonds per nm², for the two new faces together.", "The slab is bare and stoichiometric. A learned potential (PET-OMat) chose its cut and starting positions, from which r²SCAN+rVV10 relaxed it, with its middle held. A reconstruction may have been missed.", "The values leave out spin–orbit coupling.", "The remaining notes are on the crystal's structure and ground state.", "Without spin–orbit coupling, a narrow gap in r²SCAN+rVV10 of a compound of Sb, Te, Hg or Tl can be too wide as well as too narrow."], "caution": "Some of these results are doubtful; see the notes after them.", "values": {"surface_energy_J_per_m2": 0.43, "ionisation_energy_eV": 4.39, "electron_affinity_eV": 3.58, "ionisation_energy_hse06_eV": 4.47, "electron_affinity_hse06_eV": 3.38, "gap_at_face_eV": 0.81, "tensile_surface_stress_averaged_over_directions_N_per_m": 0.2, "outer_atoms_move_out_from_slab_middle_A": {"Te": -0.54, "Rb": -0.39}}, "structure": {"cell": {"a": 8.676, "c": 15.517}, "sites": [["Rb", "4a", 0, 0, 0.25], ["Rb", "4c", 0, 0, 0], ["Sn", "4b", 0, 0.5, 0.25], ["Te", "4d", 0, 0.5, 0], ["Te", "16l", 0.1769, 0.6769, 0.1369]], "relaxed_in": "r²SCAN+rVV10", "starting_structure": "a calculated one from the Materials Project", "slab": {"atoms": 96, "thickness_A": 22.7, "surface_cell": {"a": 8.68, "b": 17.78, "gamma": 90.0}}}, "ground_state": {"method": "r²SCAN+rVV10", "program": "dft", "energy_above_hull_meV_per_atom": 0, "magnetic_order": "none"}, "notes_on_the_results": {"notes": ["Relaxing forms new Te–Te bonds of 2.70 Å in place of severed ones.", "It moves Te atoms by up to 2.2 Å, so the values are of a face that has rearranged, and may no longer end as it was cut.", "Another cut of this face gives 0.4 J/m², as the mean of its two sides.", "Another cut of this face, which the learned potential puts about as low or lower, wasn't calculated to the end or failed a check.", "The remaining notes are on the crystal's structure and ground state.", "The crystal's relaxation began in space group I4cm with 16 atoms in the primitive cell, and ended within 0.03 Å of the higher symmetry of space group I4/mcm."]}, "run_times": {"this_property": ["The learned potential PET-OMat, first guess at the structure, which DFT may not use (16 atoms): 11 s on 4 vCPUs (Intel Xeon).", "The learned potential PET-OMat, screening and relaxations of candidate slabs, 3 runs (at most 128 atoms): from 51 s (1 face) to 9.7 min (12 faces) on 16 vCPUs, summing to 12 min.", "r²SCAN+rVV10 relaxation in a fixed cell, 11 runs (cell with vacuum): from 51 s (32 atoms, 9 k-points, 6 steps) to 6.4 min (64 atoms, 6 k-points, 17 steps) on 16 vCPUs (AMD EPYC), summing to 28 min.", "r²SCAN+rVV10 single point, 22 runs: from 15 s (32 atoms, 4 k-points, cell with vacuum) to 5.6 min (48 atoms, 42 k-points, cell with vacuum) on 16 vCPUs, summing to 30 min.", "r²SCAN+rVV10 single point, 3 runs (16 atoms): from 28 s (64 k-points) to 52 s (60 k-points) on 4 vCPUs, summing to 1.9 min.", "r²SCAN+rVV10 single point with band energies, 5 runs (cell with vacuum): from 1.9 min (48 atoms, 9 k-points, bands at 14 k-points) to 8.9 min (96 atoms, 8 k-points, bands at 17 k-points) on 16 vCPUs, summing to 22 min.", "r²SCAN+rVV10 single point with band energies, 2 runs (16 atoms, bands at 1 k-point): 17 s (3×3×3 k-mesh) and 18 s (32 k-points) on 4 vCPUs (AMD EPYC).", "HSE06 single point with band energies (16 atoms, 3×3×3 k-mesh, bands at 5 k-points): 49 s on 16 vCPUs (AMD EPYC).", "HSE06 single point, 5 runs (cell with vacuum): from 94 s (32 atoms, 4 k-points) to 4.4 min (48 atoms, 4 k-points) on 16 vCPUs (AMD EPYC), summing to 14 min.", "Together these used 29 vCPU-hours.", "These runs were for 6 cuts of its faces together."]}}